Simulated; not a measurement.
{"formula": "Tl3Ca2UTe6", "space_group": "C2/m", "property": "orbital make-up of the electronic states", "method": {"name": "r²SCAN+rVV10, with Löwdin's projections of the states", "program": "our DFT code", "known_error": "In our tests on 61 crystals, our DFT code and VASP agreed within 0.05 eV on a centre and 1 point on a share nine times in ten, but another choice of orbitals often changes a share by 10 to 60% of itself, and typically moves a centre by 0.1 eV, or by 0.3 for an early metal's d and 0.7 for a metal's p."}, "notes": ["Our DFT code projects the states on free atoms' orbitals, made orthogonal by Löwdin's method, and our own script averages over energy, so counts and shares are approximate.", "A shell's centre is the mean energy of the middle 80% of its filled states, over all its element's atoms, and its marks are the means around their 10% and 90% points. Its count includes its share of the bonds, so a formally empty shell has one too.", "In reality the 5f states of U are much changed by spin–orbit coupling and by correlation, which are left out, so their figures are only a rough guide.", "The shares of the highest filled and the lowest empty state are means over any states that are degenerate with them. Those within 0.3 eV can differ, since a flatter band nearby can outweigh that state.", "The rest of the states lies in shells that aren't named, such as most elements' outer s, or in no orbital, as between the atoms. Most metals' empty p shells aren't projected on, so their neighbours' counts and shares take in part of that weight.", "The empty d shell of Ca is projected on for the shares, and not for the counts.", "The d shells of Ca and U are wide enough to take in part of the neighbours' states, so their weight in the filled states can be too high.", "These states are calculated without spin–orbit coupling, which would split Te 5p and Tl 6p.", "The remaining notes are on the crystal's structure and ground state.", "A partly filled 5f shell has several states in r²SCAN, and a calculation can end in one that is up to 0.1 eV per atom above the lowest, with another gap and another ranking of the magnetic orders.", "The ground state's moments on uranium are the spins alone, without the orbital moments that spin–orbit coupling brings. The real moments on uranium, and their order, may be quite different, or they may vanish.", "With moments on an open 5f shell, the gap in r²SCAN+rVV10 was typically one to two thirds of HSE06's in our tests, both without spin–orbit coupling, which may narrow them.", "r²SCAN+rVV10 can choose the wrong magnetic order, or give one to a crystal that really has none."], "caution": "The crystal's structure or ground state is in some doubt; see the notes after the results.", "values": {"filled_shells": {"Tl 6s": {"electrons_per_atom": 1.9, "centre_eV": -4.59, "lower_mark_eV": -5.8, "upper_mark_eV": -0.8}, "Tl 6p": {"electrons_per_atom": 1.1, "centre_eV": null, "lower_mark_eV": null, "upper_mark_eV": -1.3}, "U 6d": {"electrons_per_atom": 2.7, "centre_eV": null, "lower_mark_eV": null, "upper_mark_eV": -1.1}, "U 5f": {"electrons_per_atom": 2.9, "centre_eV": -0.84, "lower_mark_eV": -1.6, "upper_mark_eV": -0.5}, "Te 5s": {"electrons_per_atom": 1.7, "centre_eV": -10.32, "lower_mark_eV": -11.1, "upper_mark_eV": -9.0}, "Te 5p": {"electrons_per_atom": 4.6, "centre_eV": -1.77, "lower_mark_eV": -3.5, "upper_mark_eV": -0.8}}, "shares_within_0.3_eV_of_the_valence_band_top_percent": {"Te 5p": 48, "U 5f": 29, "Tl 6s": 15, "Tl 6p": 2, "U 6d": 2, "Ca 3d": 2, "Te 5s": 1, "the rest": 1}, "shares_within_0.3_eV_of_the_conduction_band_bottom_percent": {"U 5f": 60, "Te 5p": 28, "Ca 3d": 3, "Tl 6p": 3, "Tl 6s": 2, "Te 5s": 1, "the rest": 2}, "shares_of_the_highest_filled_state_percent": {"Te 5p": 56, "Tl 6s": 19, "U 5f": 15, "U 6d": 3, "Tl 6p": 3, "Ca 3d": 2, "Te 5s": 1, "the rest": 1}, "shares_of_the_lowest_empty_state_percent": {"U 5f": 67, "Te 5p": 23, "Tl 6p": 4, "Ca 3d": 2, "Tl 6s": 2, "Te 5s": 1, "the rest": 2}}, "structure": {"cell": {"a": 7.75, "b": 13.37, "c": 8.407, "beta": 107.67}, "sites": [["Tl", "2a", 0, 0, 0], ["Tl", "4g", 0, 0.3296, 0], ["Ca", "4h", 0, 0.1656, 0.5], ["U", "2d", 0, 0.5, 0.5], ["Te", "4i", 0.2588, 0, 0.7235], ["Te", "8j", 0.2303, 0.3418, 0.7163]], "relaxed_in": "r²SCAN+rVV10", "starting_structure": "a calculated one from the Alexandria database"}, "ground_state": {"method": "r²SCAN+rVV10", "program": "our DFT code", "energy_above_hull_meV_per_atom": 8, "magnetic_order": "antiferromagnetic"}, "notes_on_the_results": {"notes": ["Part of Tl 6p lies far down, among the s bands, which pull its lower mark down to −10.4 eV, and can pull its centre too, which comes out at −3.72 eV, so neither is given as a value.", "Part of U 6d lies far down, among the s bands, which pull its lower mark down to −10.3 eV, and can pull its centre too, which comes out at −3.16 eV, so neither is given as a value.", "Energies are from the valence-band top, and states are counted down to −12 eV, or −17 for Tl 6s, Tl 6p, U 6d, Te 5s and Te 5p. A shell may have gaps between its marks, so its centre is a mean and needn't be a level. Weight in a distant band can pull a mark far out, and the centre too.", "The remaining notes are on the crystal's structure and ground state.", "The ground state's band edges weren't searched for again with spin–orbit coupling, so its gap with that may be too wide."]}, "run_times": {"this_property": ["Our DFT code, r²SCAN+rVV10 single point with density of states, 2 runs (24 atoms, 48 k-points, 280-point k-mesh for the density of states, spin-polarised): 9.9 to 14 min each on 16 vCPUs (Intel Xeon).", "Of these, the runs added for the analysis of the shells (methods run: r²SCAN+rVV10) used 3.8 vCPU-hours.", "Of these, the runs added for the analysis of the band edges (methods run: r²SCAN+rVV10) used 2.6 vCPU-hours.", "A calculation may also rest on runs that weren't added for it."]}}